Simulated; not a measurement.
{"formula": "Mg2CdTe3", "space_group": "Cc", "property": "point defect", "of": {"defect": "Al on Mg's site", "site": ["Mg", "4a", 0, 0.0831, 0]}, "method": {"name": "r²SCAN+rVV10 supercell at one k-point, searched from several starting structures in PBEsol, corrected for its size, and set against HSE06's band edges", "program": "VASP 6.6.1, with our DFT code for the band edges and the permittivity, and pydefect 0.10.1 for the correction", "known_error": "Twenty donors' levels were 0.15 eV from measured ones on average, but the seven deeper than 0.1 eV were 0.4 off and the worst 1.4; formation energies were 0.5 eV off for Schottky and Frenkel pairs, nearly all in halides, and a like calculation of neutral oxygen vacancies was 0.8 eV off."}, "notes": ["The remaining notes are on the crystal's structure and ground state.", "The gap in r²SCAN+rVV10 is typically 20 to 30% too narrow, by our tests.", "With spin–orbit coupling a gap in r²SCAN+rVV10 is usually too narrow, so it needn't be nearer the real one than the gap without."], "caution": "Some of these results are doubtful; see the notes after them.", "structure": {"cell": {"a": 7.914, "b": 13.713, "c": 7.921, "beta": 109.45}, "sites": [["Mg", "4a", 0, 0.0831, 0], ["Mg", "4a", 0.0017, 0.2495, 0.5001], ["Cd", "4a", 0.0016, 0.4161, 1.0007], ["Te", "4a", 0.3733, 0.0853, 0.122], ["Te", "4a", 0.3748, 0.2524, 0.6272], ["Te", "4a", 0.3806, 0.4166, 0.1272]], "relaxed_in": "r²SCAN+rVV10", "starting_structure": "a calculated one from the Alexandria database"}, "values": {"host_band_gap_eV": 2.71, "stable_charges": null, "transition_levels": [{"charges": "+1/0", "above_valence_band_eV": null, "below_conduction_band_eV": null}, {"charges": "0/-1", "above_valence_band_eV": null, "below_conduction_band_eV": null}], "formation_energy_with_fermi_level_at_valence_band_top_eV": {"+1": -1.29, "0": null, "-1": 3.84}, "formation_energy_with_fermi_level_in_mid_gap_eV": 0.07, "growth_for_these_energies": {"favours_the_defect": "most", "chemical_potentials_from_elements_at_0_K_eV": {"Al": 0.0, "Mg": -1.11}, "in_equilibrium_with": ["elemental Al", "solid CdTe from the Materials Project", "solid CdAl₂Te₄ from the Materials Project"]}, "unpaired_electrons": {"+1": 0, "0": 1, "-1": 0}}, "ground_state": {"method": "r²SCAN+rVV10", "program": "our DFT code", "energy_above_hull_meV_per_atom": 2, "magnetic_order": "none"}, "notes_on_the_results": {"notes": ["Charges from +1 to −1 were calculated, in a supercell of 48 atoms whose images lie 12.1 Å apart. There, at one mean-value k-point, away from Γ, VASP relaxed ten defect structures with PBEsol, and then, with r²SCAN+rVV10, the best at each charge that the defect held. A relaxation stops, often at its first step in the second functional, once it is predicted to gain under 4 meV more in the first or 8 meV in the second, and that gain is counted. One that runs out of steps may have up to 50 meV left. The size correction (after Kumagai and Oba) uses a static permittivity of 8.1 to 8.2 by axis. Of two sites it is on the one that is lowest at a charge of +1, by 0.01 eV in PBEsol. Its other charges were started only there, and on another site its levels may differ.", "Aligned by the mean electrostatic potential, HSE06's valence-band top lies 0.26 eV below r²SCAN+rVV10's, and its conduction-band bottom 0.06 eV above r²SCAN+rVV10's, whose gap is 2.39 eV with the supercell's settings. These values leave out spin–orbit coupling, which narrows the ground state's gap by 0.26 eV. Unless it is said below, a deep level stays put while those edges move, so its depth changes by that edge's shift.", "The charges' crossing (+1/−1) lies 2.56 eV above the valence-band top.", "At a charge of +1, it has 4 Te at 2.65 Å, where Mg had 4 Te at 2.78 Å. At a charge of −1, it has 3 Te at 2.83 Å, 2 Mg at 3.09 Å and 1 Cd at 3.27 Å, where Mg had 4 Te at 2.78 Å (of which 1 Te is now 4.38 Å away), and lies 1.9 Å off the site. At a charge of 0 the defect has the localised electron. 30% of its orbital is on one Al, with 47% in all on four Te nearby. The Al's 4 bonds to Te, of 2.65 Å, lengthen by 0.15 Å.", "These energies put the crystal 2 meV per atom above its competing phases of other formulas, which is within the functional's error, so it is taken as level with them, which narrows the chemical potentials' range or fixes them.", "The following capture's numbers are only for information, and aren't settled, since the energy of one of its two charges isn't. At a charge of 0 the defect can capture a hole from the valence-band top, which frees 2.49 eV. The atoms then move, by 4.4 amu^½ Å in mass-weighted distance, and give 0.47 eV to phonons, so the emission peaks at 2.02 eV. Of that relaxation, 0.08 eV is the correction for the cell's size, mostly for the ions' polarisation beyond it. The motion and its forces are only those within the cell. By the forces that set off that motion, the phonons' mean energy is 18 meV, and so the Huang–Rhys factor is 26. That makes the band 0.22 eV wide at half its height in the cold, and 0.38 eV at 300 K. The two states' parabolas cross 2.2 eV up, which is the classical barrier to capture without light. Any error in HSE06's gap passes into these energies.", "At a charge of 0 the electron is loosely trapped. In our tests such ones came out up to 1.1 eV deeper than in HSE06, so that charge's energy and levels aren't settled.", "These numbers aren't settled, and are only for information. The charges that came out stable are +1, 0 and −1. With the Fermi level at the valence-band top, the formation energy came out at 1.21 eV at a charge of 0. A localised carrier's energy is from an orbital of the distorted cell without it, and moves with its band edge from r²SCAN to HSE06. Counted from the valence-band top, the runs put the level (+1/0) at 2.49 eV and the level (0/−1) at 2.63 eV.", "With the Fermi level less than 1.29 eV above the valence-band top its energy is below zero, so it would form until it had pushed the Fermi level back.", "Only the nearest neighbours are listed, so longer bonds may be left out. HSE06 often makes so wide a gap too narrow, by a few tenths of an eV or, in the widest, by over 2 eV, so levels may lie further from one edge or both than is given, and one just inside the true gap may be missed. The edges' error also passes into the formation energies of charged states, and of those with a shallow or localised carrier."]}, "run_times": {"this_property": ["Our DFT code, r²SCAN single point, 2 runs (12 atoms): 36 s (3×3×3 k-mesh) and 56 s (96 k-points) on 4 vCPUs (Intel Xeon Platinum 8488C).", "Our DFT code, r²SCAN single point with band energies, 3 runs (12 atoms): from 12 s (3×3×3 k-mesh, bands at 5 k-points) to 37 s (3×3×3 k-mesh, bands at 80 k-points) on 4 vCPUs (AMD EPYC), summing to 81 s.", "Our DFT code, HSE06 single point with band energies (12 atoms, 3×3×3 k-mesh, bands at 1 k-point): 86 s on 16 vCPUs (AMD EPYC).", "Our DFT code, r²SCAN DFPT Γ-point phonons, permittivity and Born charges with their ground state (12 atoms, 36 k-points, further k-points of its own for the field's response): 77 s on 16 vCPUs (AMD EPYC).", "pydefect, finite-size charge corrections, 16 runs: 2 to 3 s each on 4 vCPUs (AMD EPYC), summing to 43 s.", "Its runs, timed or not, include those on the perfect crystal, and any on an element, but not those behind its hull of competing phases."]}}